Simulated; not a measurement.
{"reaction": "La(SH)3 → La(SH)2 + SH", "what": "Loss of SH from tris(sulfanyl)lanthanum as a radical, in the gas", "ligands": {"SH": "sulfanyl"}, "about": "Each species is calculated as one uncharged molecule in vacuum, in its lowest form found, whatever its form in a real solid, liquid or vapour. Molecules are chosen to fill series, and some have never been made.", "series": ["Loss of SH from M(SH)3 as a radical, in the gas", "Loss of X from LaX3 as a radical, in the gas", "Loss of SH from La(SH)Z2 as a radical, in the gas"], "method": {"program": "The DFT code, in Gaussian basis sets, with all electrons and scalar relativity (X2C).", "structures": "Shapes, conformers and spins were searched with the learned potential OrbMol-v2. The lowest few of each spin were then relaxed in PBE0-D3(BJ), which also gave the harmonic vibrations. That used x2c-TZVPPall on C and H, and the energies' basis on other atoms.", "energies": "Single points on those structures, each with a search for lower electronic states, in x2c-TZVPPall (quadruple zeta from K on) with added diffuse functions, and with no counterpoise correction. Open shells are unrestricted, and so is a singlet where that lowers it. Each species has the spin that is lowest in ωB97M-V, which is the main method. ωB97M(2) is a double hybrid. Its second-order term can fail badly for a partly filled d shell, above all in the first row.", "CCSD(T)": "On restricted Hartree–Fock orbitals, in x2c-TZVPPall, plus MP2's change on going to x2c-QZVPPall with added diffuse functions. Hf to Hg instead have cc-pwCVTZ-PP and cc-pwCVQZ-PP, with core potentials. The valence is correlated, with any shells just under it, and the rest is frozen. It isn't extrapolated to a complete basis.", "thermal_terms": "An ideal gas at 1 bar, of rigid rotors with PBE0-D3(BJ)'s unscaled harmonic vibrations. The entropy of modes under about 100 cm⁻¹ is damped by Grimme's formula. Only one conformer counts, so entropies and free energies of floppy molecules are rough. All the methods share these terms, and the spin–orbit shift.", "charges_and_bond_orders": "Intrinsic charges and spin populations come from the DFT code's own form of intrinsic atomic orbitals, and bond orders are Wiberg–Mayer indices in similar orbitals.", "spin_orbit_coupling": "Its shift is that of self-consistent two-component PBE0, in a triple-zeta basis with spin–orbit core potentials on heavy atoms. A light degenerate radical has its first-order lowering instead, and a free F, Cl or Br atom has its hydride's shift plus that lowering (an atom's from the DFT code's built-in PBE atom)."}, "check_against_measurements": "This reaction counts as unchecked, as the check had too few cases like it. On 30 measured transition metals' bond enthalpies (nearly all to F, Cl or methyl, and none of them to Zr or Hf), ωB97M-V is off by a mean of 18 kJ/mol (4.8%), and passes the marks that were set beforehand.", "check_of_the_search": "Of 139 random reactions that were searched again, with 2.5 times the effort and other random starts, 0 of 263 species and 2 of 32 saddles came out over 4 kJ/mol lower. The largest fall in a barrier was 41 kJ/mol (13%). The reaction enthalpies moved by a mean of 0.1 kJ/mol (0.04%). That leaves out 1 whose repeat hadn't ended.", "products_less_reactants": {"enthalpy_at_298_K_kJ_per_mol": {"ωB97M-V": 401.7, "PBE0-D3(BJ)": 388.1, "r²SCAN-D4": 385.0, "ωB97M(2)": 391.1, "CCSD(T)": 386.4}, "agreement": "The 5 values agree on its sign. They span 17 kJ/mol, or 4% of ωB97M-V's.", "its_parts_kJ_per_mol": {"ωB97M-V electronic energy": 408.9, "spin–orbit shift": -2.2, "PBE0-D3(BJ) zero-point energy": -6.8, "heating to 298 K": 1.9}, "PBE0-D3(BJ)_entropy_at_298_K_J_per_mol_K": 159, "ωB97M-V_Gibbs_energy_at_1_bar_kJ_per_mol": {"298 K": 354, "500 K": 321, "700 K": 288}, "D3(BJ)_dispersion's_part_of_PBE0's_value_kJ_per_mol": 3.4}, "the_broken_bond_in_PBE0-D3(BJ)": {"ligand": "SH", "distances_Å": {"La–S": 2.685}, "bond_order": 1.07, "relaxed_force_constant_N_per_m": 134, "ligand's_intrinsic_charge_e": -0.35, "ligand's_Bader_charge_e": -0.65, "electronic_energy_to_part_the_unrelaxed_fragments_kJ_per_mol": 400, "their_relaxation_afterwards_kJ_per_mol": {"the rest": -7, "the ligand": 0}}, "ceilings_on_the_rate": {"method": "A rough ceiling, as no path was searched: the equilibrium constant, times the rate at which the two products would rejoin if every collision of hard spheres 5 Å across did so, and at most kT/h. A barrier to rejoining, a change of spin or the need to line up makes the real rate lower, perhaps by powers of ten. It's the forward rate alone, in the high-pressure limit, so a small molecule at a reactor's pressure can be far slower, and a surface far faster. The rates aren't checked against measurements, and an error of 10 kJ/mol changes one 8-fold at 300 °C. The methods share their entropies, whose error can be tenfold too, and isn't in the spread.", "200 °C": {"log10_of_the_rate_per_s": {"ωB97M-V": -26.1, "PBE0-D3(BJ)": -24.6, "r²SCAN-D4": -24.2, "ωB97M(2)": -24.9, "CCSD(T)": -24.4}, "spread_across_methods_in_powers_of_ten": 1.8, "in_ωB97M-V": {"set_by": "the products' parting", "ΔH_kJ_per_mol": 401, "log10_of_the_prefactor_of_exp(−ΔH/RT)_per_s": 18.1}}, "300 °C": {"log10_of_the_rate_per_s": {"ωB97M-V": -18.3, "PBE0-D3(BJ)": -17.1, "r²SCAN-D4": -16.8, "ωB97M(2)": -17.4, "CCSD(T)": -16.9}, "spread_across_methods_in_powers_of_ten": 1.5, "in_ωB97M-V": {"set_by": "the products' parting", "ΔH_kJ_per_mol": 400, "log10_of_the_prefactor_of_exp(−ΔH/RT)_per_s": 18.1}}, "400 °C": {"log10_of_the_rate_per_s": {"ωB97M-V": -12.9, "PBE0-D3(BJ)": -11.9, "r²SCAN-D4": -11.6, "ωB97M(2)": -12.1, "CCSD(T)": -11.7}, "spread_across_methods_in_powers_of_ten": 1.3, "in_ωB97M-V": {"set_by": "the products' parting", "ΔH_kJ_per_mol": 399, "log10_of_the_prefactor_of_exp(−ΔH/RT)_per_s": 18.0}}}, "species": [{"species": "La(SH)3", "name": "tris(sulfanyl)lanthanum", "formula": "H3LaS3", "spin": "singlet", "starts_relaxed": {"by the learned potential": 32, "by DFT, until clearly higher": 4}, "in_PBE0-D3(BJ)": {"bonds_to_the_centre": [{"ligand": "SH", "count": 3, "distances_Å": {"La–S": 2.685}, "bond_order": 1.07, "relaxed_force_constant_N_per_m": 134, "ligand's_intrinsic_charge_e": -0.35}], "angles_degrees": {"S–La–S": [120]}, "centre's_charge_e": {"intrinsic": 1.06, "Bader": 1.95}, "dipole_moment_D": 0.05, "highest_filled_level_eV": -7.35, "orbital_gap_eV": 5.09, "zero_point_energy_kJ_per_mol": 65.0, "entropy_at_298_K_J_per_mol_K": 398, "strongest_harmonic_infrared_bands_[cm⁻¹,km/mol]": [[187, 26], [299, 223], [418, 36], [2678, 9]], "atoms_Å": "La 0.000 0.000 0.000; S 1.182 2.320 0.654; H 2.322 1.693 1.003; S 1.342 -2.311 0.246; H 0.292 -3.020 -0.209; S -2.521 -0.003 -0.923; H -2.608 1.336 -0.816"}}, {"species": "La(SH)2", "name": "bis(sulfanyl)lanthanum", "formula": "H2LaS2", "spin": "doublet", "⟨S²⟩_in_ωB97M-V": 0.751, "starts_relaxed": {"by the learned potential": 32, "by DFT, until clearly higher": 7}, "in_PBE0-D3(BJ)": {"bonds_to_the_centre": [{"ligand": "SH", "count": 1, "distances_Å": {"La–S": 2.655}, "bond_order": 1.14, "relaxed_force_constant_N_per_m": 137, "ligand's_intrinsic_charge_e": -0.31}, {"ligand": "SH", "count": 1, "distances_Å": {"La–S": 2.631}, "bond_order": 1.17, "relaxed_force_constant_N_per_m": 136, "ligand's_intrinsic_charge_e": -0.31}], "angles_degrees": {"S–La–S": [110]}, "centre's_charge_e": {"intrinsic": 0.62, "Bader": 1.3}, "centre's_intrinsic_spin_population": 1.01, "dipole_moment_D": 4.84, "highest_filled_level_eV": -4.24, "orbital_gap_eV": 2.26, "zero_point_energy_kJ_per_mol": 42.0, "entropy_at_298_K_J_per_mol_K": 361, "strongest_harmonic_infrared_bands_[cm⁻¹,km/mol]": [[134, 36], [280, 34], [395, 35], [475, 65], [2559, 71]], "atoms_Å": "La 0.000 0.000 0.000; S 0.449 -2.614 0.121; H 1.759 -2.404 -0.113; S 2.289 1.293 -0.104; H 2.084 1.458 1.230"}}, {"species": "SH", "name": "sulfanyl radical", "formula": "HS", "smiles": "[SH]", "spin": "doublet", "⟨S²⟩_in_ωB97M-V": 0.753}], "run_times": ["search over shapes, conformers and spins, with the learned potential OrbMol-v2, 3 runs (2 to 7 atoms): 11 to 38 s each on 4 vCPUs (AMD EPYC).", "PBE0-D3(BJ) relaxations and vibrations, in the DFT code, 3 runs (2 to 7 atoms): 5 to 1,735 s each on 4 vCPUs (AMD EPYC).", "single points in four functionals, with PBE0's charges and bond orders, in the DFT code, 3 runs (2 to 7 atoms): 8 to 219 s each on 4 vCPUs (AMD EPYC).", "PBE0 single points without and with spin–orbit coupling, in the DFT code, 3 runs (2 to 7 atoms): 4 to 41 s each on 4 vCPUs (AMD EPYC).", "CCSD(T) in a triple-zeta basis, and MP2 in a quadruple-zeta one, in the DFT code (7 atoms): 59 s on 16 vCPUs (AMD EPYC).", "CCSD(T) in a triple-zeta basis, and MP2 in a quadruple-zeta one, in the DFT code (5 atoms): 188 s on 8 vCPUs (AMD EPYC).", "CCSD(T) in a triple-zeta basis, and MP2 in a quadruple-zeta one, in the DFT code (2 atoms): 4 s on 4 vCPUs (AMD EPYC).", "PBE0-D3(BJ) single points of the two unrelaxed fragments, in the DFT code (5 atoms): 22 s on 4 vCPUs (AMD EPYC)."]}